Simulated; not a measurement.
{"formula": "Sc4InAl", "space_group": "P-6m2", "property": "magnetic ground state among collinear orders", "method": {"name": "r²SCAN", "program": "dft", "known_error": "On metals with no moment on V to Ni or in an f shell in our tests, it told rightly whether a magnet has a net moment or is an antiferromagnet in 4 of 7, gave moments to 7 of 18 that have no magnetic order, and made weak magnets' moments several times too large. Its competing phases and elements may have used any of our builds. Put on one zero, their energies agreed within 0.13 meV per atom in nine of ten, but about one magnetic run in fifty ended in another state."}, "notes": ["The moments are spins alone, and a site's is that within a sphere whose radius is about 0.4 of its atom's shortest bond.", "A label such as Sc1 counts that element's sites, in the structure's order.", "The polarisation is averaged over about 0.1 eV."], "caution": "Some of these results are doubtful; see the notes after them.", "structure": {"cell": {"a": 4.962, "c": 6.242}, "sites": [["Sc", "1a", 0, 0, 0], ["Sc", "1d", "1/3", "2/3", 0.5], ["Sc", "2i", "2/3", "1/3", 0.2412], ["In", "1b", 0, 0, 0.5], ["Al", "1c", "1/3", "2/3", 0]], "relaxed_in": "r²SCAN", "starting_structure": "a calculated one from the Open Quantum Materials Database"}, "values": {"magnetic_order": "ferromagnetic", "kind_of_order_is_decided_in_this_method": true, "net_moment_μB_per_formula_unit": 1.76, "magnetisation_T": 0.15, "site_moments_μB": {"Sc1": 0.25, "Sc2": 0.19, "Sc3": 0.36, "In": -0.04, "Al": -0.06}, "spin_polarisation_at_fermi_level_percent": 71, "list_of_orders": [{"order": "parallel spins", "energy_meV_per_magnetic_atom": 0}, {"order": "spins opposed in 1/3 of the Sc3–Sc3 pairs at 4.96 Å (0.3 μB on only 3/4 of the Sc)", "energy_meV_per_magnetic_atom": 4.3}, {"order": "spins opposed in 2/3 of the Sc3–Sc3 pairs at 4.96 Å (0.3 μB on only half of the Sc)", "energy_meV_per_magnetic_atom": 10.0}, {"order": "no moments", "energy_meV_per_magnetic_atom": 19.1}]}, "ground_state": {"method": "r²SCAN", "program": "dft", "energy_above_hull_meV_per_atom": 5}, "notes_on_the_results": {"notes": ["By their coarse meshes of k-points, the list's energies can be several meV off.", "DFT often gives a metal weak moments that the real one lacks, so this one's may not be real.", "This is the lowest state found from 12 collinear starts. The list's distances and energies, per Sc, are from rougher runs with fewer k-points, on the structure relaxed from parallel spins. With the two compared states relaxed and with the full k-points, the best other state lies 4.3 meV per Sc higher."]}}